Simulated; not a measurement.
{"formula": "MnCoRh6", "space_group": "P4/mmm", "property": "electric field gradients and quadrupole couplings", "method": {"name": "r²SCAN", "program": "dft", "known_error": "In our tests on 74 crystals, none a known magnet or with a U, 83 quadrupole couplings lay typically 10% from the measured ones, but small ones can be far off, and in four salts with nearly degenerate d orbitals Fe's Mössbauer splittings were mostly 1.6 to 3 times too large."}, "notes": ["The gradients are for atoms at rest. Vzz is the tensor's principal value of largest size. A coupling is the size of eQVzz/h, for the isotope's tabulated quadrupole moment Q (Stone, IAEA, INDC(NDS)-0833, 2021). A site's number counts its element's sites in the structure's order.", "The gradients are those of the magnetic state, whose order, uneven filling of the orbitals or slight distortion can give a site a gradient or an asymmetry that the structure's symmetry forbids. Where it makes a site's atoms differ, the largest is given. An NQR line leaves out the hyperfine field of that order, which would split it.", "The remaining notes are on the crystal's structure and ground state.", "r²SCAN puts the magnetic metals Cr, Fe and Co too low in energy beside many of their compounds, so one that has been made can seem unstable, most of all where that element is among its competing phases.", "r²SCAN can give a metal moments that are too large, or that the real one lacks, and can choose the wrong order."], "caution": "Some of these results are doubtful; see the notes after them.", "structure": {"cell": {"a": 5.337, "c": 3.772}, "sites": [["Mn", "1a", 0, 0, 0], ["Co", "1c", 0.5, 0.5, 0], ["Rh", "2f", 0, 0.5, 0], ["Rh", "4k", 0.253, 0.253, 0.5]], "relaxed_in": "r²SCAN", "starting_structure": "a calculated one from the Alexandria database"}, "values": {"sites": {"Mn": {"Vzz_1e21_V_per_m2": -0.38, "asymmetry": 0.0, "isotope": "55Mn", "quadrupole_coupling_size_MHz": 3.07, "highest_NQR_line_MHz": 0.92}, "Co": {"Vzz_1e21_V_per_m2": 0.95, "asymmetry": 0.0, "Vzz_axis": "along c", "isotope": "59Co", "quadrupole_coupling_size_MHz": 9.68, "highest_NQR_line_MHz": 2.07}, "Rh1": {"Vzz_1e21_V_per_m2": 0.27, "asymmetry": 0.07}, "Rh2": {"Vzz_1e21_V_per_m2": -0.26, "asymmetry": 0.52}}}, "ground_state": {"method": "r²SCAN", "program": "dft", "energy_above_hull_meV_per_atom": 29, "magnetic_order": "antiferromagnetic"}, "notes_on_the_results": {"notes": ["By Löwdin's projections, Co's d orbitals hold 7.56 electrons, and dxy + dx²−y² − (dxz + dyz)/2 − dz² is +0.04, with z along the axis of Vzz. These counts move charge from anions to cations, so they compare only between sites with like neighbours, and to about 0.03 electron. A positive imbalance makes Vzz more positive, but uneven p orbitals, which aren't counted, often outweigh it.", "At Mn, Rh1 and Rh2, a coarser mesh of k-points may change the gradient by up to a quarter, or by 0.04 × 10²¹ V/m² where it is small."]}, "run_times": {"this_property": ["r²SCAN single point with electric field gradients, 2 runs (16 atoms, spin-polarised): 31 s (392 k-points) and 63 s (864 k-points) on 16 vCPUs (AMD EPYC).", "r²SCAN single point (16 atoms, 392 k-points, spin-polarised): 41 s on 16 vCPUs (AMD EPYC).", "Together these used 36 vCPU-minutes."]}}